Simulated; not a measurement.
{"material": "amorphous Si₇₄Mg₂₆ oxide", "family": "silicate glasses and oxynitrides", "design": {"base": "Si", "second": "Mg", "second_percent": 26, "third": null, "third_percent": 0, "fourth": null, "fourth_percent": 0, "nitrogen": 0}, "nominal_atomic_percent": {"Mg": 9.49, "O": 63.5, "Si": 27.01}, "method": "One cell of this glass, which learned potentials quenched from the melt and DFT then relaxed. One cell's values scatter about the glass's. Springs kept the hot anions from pairing. So fast a quench leaves more disorder than a real glass has, and the composition may really crystallise or unmix. VASP then calculated the cells in r²SCAN+rVV10 at one k-point, without spin. A cell counts as relaxed if no force is over 0.15 eV/Å. A learned potential proposes how the ions follow a strain or a field, and directions in which it slides are pinned. That can leave one cell's modulus a fifth too high. The moduli are Voigt's averages, an upper bound. Neighbours are counted within 1.32 times the cation's usual distance to its three nearest anions, and their means are over the cations. The mean bond length averages each kind of bond's median. The formation energy is from the elements' crystals and molecules, whose runs had their own cutoff and k-meshes, with no correction. The electrons' responses are plain r²SCAN's. The spectrum is of independent electrons on a finer mesh, with the empty bands raised by HSE06's shift. Tauc's line is fitted where α is 30,000 to 200,000 per cm, and no gap is given where it ends well below the cells' lowest transitions. The index is at 633 nm, from ε∞ in a finite field, with that spectrum's dispersion.", "check_against_measurements": {"summary": "Against measurements on dense films and bulk glasses of oxides and oxynitrides, this method's mean error, and its root-mean-square error in a change, were: density 1% low and 5% (45 cases); Young's modulus 18% low and 21% (29 cases); index 1% high and 3% (34 cases); dielectric constant κ 3% low and 37% (76 cases); Tauc gap 13% low and 23% (31 cases, and 1 with no value). Over amorphous materials of all sorts, they were 1% high and 2% for 50 bond lengths, and 1% high and 13% for 53 coordination numbers. No formation energy or thermal conductivity was compared.", "properties": {"density": {"bar": "met", "least_change_taken_as_resolved": "12%"}, "Young's modulus": {"bar": "missed, with an error in a change of 21% (23% among films), against a bar of 11% and 64% for predicting no change", "least_change_taken_as_resolved": "26%"}, "refractive index": {"bar": "missed, with an error in a change of 4.1% among films, against a bar of 3.5% and 19% for predicting no change", "least_change_taken_as_resolved": "7%"}, "dielectric constant κ": {"bar": "missed, with an error in a change of 37% (45% among films), against a bar of 15% and 90% for predicting no change", "least_change_taken_as_resolved": "45%"}, "Tauc gap": {"bar": "missed, with an error in a change of 23%, against a bar of 9% and 39% for predicting no change", "least_change_taken_as_resolved": "26%"}, "mean bond length": {"bar": "missed, with an error in a change of 2.7% among films, against a bar of 2% and 22% for predicting no change", "least_change_taken_as_resolved": "4%"}, "mean coordination number": {"bar": "missed, with an error in a change of 13% (15% among films), against a bar of 10% and 69% for predicting no change", "least_change_taken_as_resolved": "17%"}}}, "atoms_in_the_cell": {"Mg": 10, "O": 64, "Si": 27}, "density_g_per_cm3": 2.574, "youngs_modulus_gpa": 90.731, "mean_coordination": 4.135, "mean_bond_length_angstrom": 1.735, "formation_energy_ev_per_atom": -2.975, "static_dielectric_constant": 5.437, "refractive_index": 1.543, "tauc_gap_ev": 6.558, "bulk_modulus_gpa": 60.436, "shear_modulus_gpa": 36.299, "electronic_dielectric_constant": 2.354, "hse06_gap_between_levels_at_gamma_ev": 5.979, "failures": [], "structure_from_the_learned_potential": {"cubic_cell_side_angstrom": 10.95, "positions_angstrom": {"Mg": [[7.088, 2.65, 4.745], [10.55, 5.756, 0.188], [6.442, 4.917, 2.09], [2.809, 8.58, 9.94], [5.149, 9.414, 7.75], [5.412, 3.571, 9.767], [1.014, 2.69, 10.592], [0.977, 8.283, 1.435], [1.46, 10.908, 0.547], [7.154, 10.566, 5.287]], "O": [[4.508, 6.122, 2.035], [2.045, 3.106, 3.985], [6.292, 5.067, 8.34], [7.184, 9.016, 0.259], [4.938, 8.706, 2.176], [6.243, 4.065, 5.84], [10.843, 2.185, 5.275], [8.015, 0.305, 8.478], [1.926, 3.428, 8.821], [6.465, 8.403, 8.599], [8.287, 8.902, 2.745], [2.226, 1.814, 0.86], [0.182, 6.483, 4.593], [5.999, 0.022, 6.82], [9.778, 9.437, 8.953], [4.205, 3.651, 7.569], [10.523, 7.854, 6.638], [0.038, 6.663, 1.897], [10.216, 0.227, 6.986], [1.031, 10.012, 2.355], [9.76, 8.717, 0.597], [6.397, 0.783, 3.879], [6.678, 4.11, 0.27], [3.357, 1.295, 8.572], [9.789, 2.191, 2.075], [4.191, 0.701, 2.246], [2.803, 7.778, 0.854], [9.178, 4.478, 0.966], [4.162, 4.744, 4.229], [8.642, 4.544, 9.349], [8.513, 7.391, 4.952], [4.104, 3.256, 2.177], [2.099, 5.744, 3.095], [6.361, 8.654, 4.431], [10.263, 10.724, 4.378], [2.052, 6.969, 6.351], [8.391, 9.291, 6.696], [1.142, 4.66, 10.767], [10.546, 4.43, 3.173], [6.263, 2.28, 8.568], [2.209, 2.273, 6.459], [1.193, 8.906, 4.755], [10.542, 7.0, 9.732], [3.817, 4.463, 10.366], [3.921, 7.455, 4.209], [3.532, 8.351, 8.066], [8.632, 0.037, 1.179], [0.985, 9.143, 10.489], [2.482, 6.128, 8.801], [1.775, 0.533, 4.477], [8.547, 2.256, 10.706], [4.463, 6.08, 6.857], [7.074, 6.53, 2.846], [5.104, 7.57, 10.72], [7.537, 6.663, 10.088], [4.308, 10.158, 4.344], [7.834, 3.689, 3.139], [8.356, 6.575, 7.475], [3.213, 10.463, 10.502], [4.32, 2.036, 4.516], [5.457, 10.829, 9.221], [8.341, 1.264, 5.47], [4.648, 1.798, 10.854], [10.85, 1.077, 10.877]], "Si": [[3.185, 6.864, 7.504], [6.487, 0.779, 8.198], [4.843, 8.736, 3.786], [2.414, 4.796, 9.753], [7.592, 7.747, 3.671], [3.633, 3.289, 3.751], [10.487, 8.528, 10.064], [6.583, 7.99, 10.103], [4.144, 0.601, 9.82], [7.725, 5.776, 8.735], [9.47, 1.322, 0.717], [9.298, 3.688, 2.468], [0.78, 7.584, 5.598], [8.176, 3.819, 10.739], [4.823, 0.659, 3.742], [8.427, 9.394, 1.206], [9.115, 10.314, 7.815], [0.824, 10.264, 3.933], [5.372, 4.688, 6.991], [0.464, 5.802, 3.172], [2.964, 2.66, 7.804], [1.483, 2.018, 5.055], [4.341, 7.547, 1.186], [3.755, 1.928, 1.277], [8.917, 7.718, 6.476], [9.884, 0.895, 5.522], [3.629, 6.053, 3.434]]}}, "structure_relaxed_by_dft": {"cubic_cell_side_angstrom": 10.932, "positions_angstrom": {"Mg": [[7.087, 2.649, 4.734], [10.518, 5.756, 0.177], [6.421, 4.898, 2.083], [2.812, 8.586, 9.918], [5.151, 9.403, 7.727], [5.398, 3.572, 9.767], [0.991, 2.688, 10.574], [0.972, 8.263, 1.414], [1.471, 10.894, 0.551], [7.133, 10.559, 5.262]], "O": [[4.498, 6.109, 2.03], [2.04, 3.13, 4.002], [6.28, 5.062, 8.333], [7.183, 8.997, 0.268], [4.907, 8.698, 2.169], [6.238, 4.056, 5.829], [10.819, 2.182, 5.268], [8.009, 0.333, 8.445], [1.919, 3.414, 8.81], [6.471, 8.398, 8.584], [8.299, 8.867, 2.747], [2.222, 1.824, 0.851], [0.18, 6.476, 4.592], [5.982, 0.041, 6.801], [9.736, 9.429, 8.944], [4.185, 3.655, 7.55], [10.501, 7.871, 6.62], [0.034, 6.647, 1.887], [10.206, 0.203, 6.956], [1.034, 9.99, 2.331], [9.765, 8.694, 0.588], [6.376, 0.792, 3.866], [6.665, 4.1, 0.273], [3.379, 1.298, 8.575], [9.787, 2.186, 2.083], [4.152, 0.703, 2.262], [2.789, 7.755, 0.83], [9.171, 4.462, 0.96], [4.164, 4.749, 4.246], [8.629, 4.521, 9.33], [8.484, 7.35, 4.947], [4.107, 3.259, 2.194], [2.096, 5.736, 3.096], [6.353, 8.649, 4.414], [10.247, 10.701, 4.35], [2.055, 6.972, 6.346], [8.355, 9.275, 6.675], [1.125, 4.653, 10.748], [10.53, 4.419, 3.181], [6.245, 2.296, 8.56], [2.205, 2.228, 6.46], [1.208, 8.894, 4.734], [10.532, 6.988, 9.69], [3.805, 4.445, 10.367], [3.918, 7.448, 4.213], [3.542, 8.343, 8.062], [8.629, 0.026, 1.202], [0.991, 9.143, 10.445], [2.488, 6.115, 8.79], [1.776, 0.542, 4.443], [8.521, 2.237, 10.706], [4.463, 6.075, 6.842], [7.047, 6.52, 2.823], [5.108, 7.551, 10.703], [7.541, 6.647, 10.078], [4.287, 10.144, 4.357], [7.812, 3.686, 3.125], [8.358, 6.554, 7.465], [3.227, 10.447, 10.51], [4.298, 2.034, 4.535], [5.471, 10.813, 9.216], [8.323, 1.255, 5.455], [4.661, 1.802, 10.859], [10.834, 1.063, 10.868]], "Si": [[3.188, 6.856, 7.497], [6.475, 0.794, 8.182], [4.83, 8.731, 3.782], [2.403, 4.783, 9.743], [7.576, 7.723, 3.661], [3.63, 3.296, 3.768], [10.478, 8.518, 10.027], [6.585, 7.976, 10.09], [4.16, 0.604, 9.825], [7.719, 5.76, 8.722], [9.457, 1.309, 0.731], [9.284, 3.682, 2.468], [0.782, 7.584, 5.59], [8.161, 3.8, 10.722], [4.797, 0.663, 3.75], [8.431, 9.365, 1.211], [9.092, 10.298, 7.79], [0.829, 10.25, 3.91], [5.364, 4.679, 6.981], [0.461, 5.794, 3.171], [2.959, 2.647, 7.794], [1.477, 2.018, 5.047], [4.327, 7.53, 1.176], [3.748, 1.938, 1.286], [8.895, 7.705, 6.462], [9.865, 0.886, 5.499], [3.625, 6.046, 3.437]]}}, "run_times": ["melt and quench on the learned potential PET-MAD-S 1.6 (with VASP's single points, to correct its pressure), 6 runs (99 to 101 atoms): 4,742 to 7,083 s each on 4 vCPUs (AMD EPYC, Intel Xeon).", "r²SCAN+rVV10 relaxation in VASP, 6 runs (99 to 101 atoms): 214 to 867 s each on 16 vCPUs (AMD EPYC, Intel Xeon).", "r²SCAN response to a field in VASP, 4 runs (99 to 101 atoms): 795 to 1,487 s each on 16 vCPUs (AMD EPYC, Intel Xeon).", "r²SCAN response to a field in VASP (again, by damped steps, as the Born charges had missed their sum rule) (99 atoms): 2,618 s on 16 vCPUs (AMD EPYC).", "r²SCAN+rVV10 force constants in VASP, 4 runs (99 to 101 atoms): 373 to 743 s each on 16 vCPUs (AMD EPYC, Intel Xeon).", "r²SCAN+rVV10 elastic constants in VASP, 6 runs (99 to 101 atoms): 732 to 1,144 s each on 16 vCPUs (AMD EPYC, Intel Xeon).", "HSE06 levels in VASP, 4 runs (99 to 101 atoms): 128 to 178 s each on 16 vCPUs (AMD EPYC).", "r²SCAN optical spectrum in VASP, 4 runs (99 to 101 atoms): 324 to 607 s each on 16 vCPUs (AMD EPYC, Intel Xeon)."]}